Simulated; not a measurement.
{"material": "amorphous B₀.₅Ga₀.₅O₁.₀₉N₀.₂₇ on 4H-SiC", "family": "amorphous insulators on GaN and silicon carbide", "design": {"channel": "4H-SiC", "host": "Ga", "guest": "B", "share": 0.5, "nitrogen": 0.2}, "what": "one cell of amorphous B₀.₅Ga₀.₅O₁.₀₉N₀.₂₇", "formula": "Ga28B28N16O60", "method": "Quenched from the melt with the learned potential PET-MAD, which also gave the vibrations, and relaxed with its cell in r²SCAN (our DFT code). The gap with vibrations is from one snapshot, so its difference from the gap at rest is noisy. A gap is at Γ. It passes over one filled level for every 20 anions, and up to as many empty ones that are spread over fewer than ten atoms. The optical permittivity is from r²SCAN in VASP.", "check_against_measurements": {"summary": "Barriers for holes were compared with 18 photoemission values from three groups, mostly of simple oxides on GaN. A change of insulator within one group's values was 0.63 eV off, against 1.03 eV for predicting no change, but among the metal oxides alone it was hardly better than predicting no change. Barriers for electrons failed the same check (1.6 eV off, no better than no change), and oxynitrides, the interface's own dipole and the other properties are unchecked.", "properties": {"barrier for holes": {"bar": "missed, with an error in a change of 0.63 eV, where 0.5 was allowed and predicting no change gives 1.03", "least_change_taken_as_resolved": "0.65 eV"}}, "failed": {"barrier for electrons": "an error in a change of 1.63 eV, against a bar of 0.50 and 1.60 for predicting no change"}}, "known_limit": "Against 12 measured cases on GaN and SiC, ten of this method's conduction edges were within about 0.8 eV, as often high as low. MgO's was about 3 eV too low, and that of an oxide of Al and Ti 1.5 eV too high. So a change in the barrier for electrons between insulators was no better than predicting none.", "caveats": ["By our own rule, a cell is partly crystallised if its cations' strongest Bragg peak is over half a perfect crystal's. Glassy ones have 0.15 to 0.4 of it, and some lie between.", "The hybrid's gaps of these glasses can miss those of real films by about 2 eV either way. Silica's is 9.9 eV against a measured 8.9 (Afanas'ev and Stesmans, 2000), and MgO's barriers on GaN are 2.3 eV for holes and 0.1 for electrons, against a measured 1.2 and 2.8 (Supardan and colleagues, 2019)."], "quench_ps": 14.7, "partly_crystallised": false, "density_g_cm3": 3.52, "optical_permittivity_zz": 3.023, "gap_ev": {"r2scan": 2.949, "hse06": 3.998, "dielectric_dependent_pbe0": 5.497, "dielectric_dependent_pbe0_with_vibrations": 5.206}, "cations": {"B": {"anions_around": 3.143, "median_bond_angstrom": 1.407}, "Ga": {"anions_around": 4.179, "median_bond_angstrom": 1.907}}, "largest_force_left_ev_angstrom": 0.01, "structure_from_learned_potential": {"lattice_angstrom": [[11.767, 0.0, 0.0], [0.0, 11.767, 0.0], [0.0, 0.0, 11.767]], "sites_fractional": [["Ga", 0.5609, 0.1884, 0.8978], ["O", 0.9517, 0.3965, 0.1906], ["B", 0.5147, 0.037, 0.718], ["O", 0.786, 0.533, 0.8112], ["O", 0.4805, 0.785, 0.4489], ["O", 0.2216, 0.7706, 0.9713], ["B", 0.7161, 0.9107, 0.9157], ["O", 0.0749, 0.4355, 0.4261], ["O", 0.328, 0.6216, 0.0252], ["B", 0.6438, 0.8598, 0.7108], ["Ga", 0.9598, 0.9652, 0.8608], ["O", 0.2473, 0.2952, 0.9995], ["B", 0.7807, 0.2264, 0.7927], ["Ga", 0.0035, 0.6486, 0.5245], ["Ga", 0.4233, 0.493, 0.9944], ["B", 0.8555, 0.5493, 0.9143], ["B", 0.0476, 0.532, 0.9667], ["O", 0.8269, 0.2202, 0.9149], ["N", 0.486, 0.0479, 0.2027], ["Ga", 0.1825, 0.9271, 0.5882], ["O", 0.9679, 0.5063, 0.8875], ["B", 0.5549, 0.4349, 0.2032], ["B", 0.8572, 0.0608, 0.6823], ["B", 0.9827, 0.0675, 0.5131], ["B", 0.3251, 0.7629, 0.2333], ["O", 0.4454, 0.4536, 0.1553], ["O", 0.401, 0.6718, 0.2493], ["B", 0.4966, 0.0826, 0.3189], ["N", 0.914, 0.1263, 0.5971], ["O", 0.0733, 0.8697, 0.6807], ["O", 0.8837, 0.9463, 0.6987], ["B", 0.0134, 0.1377, 0.3241], ["O", 0.6186, 0.8621, 0.2356], ["O", 0.5643, 0.176, 0.3453], ["O", 0.0604, 0.8717, 0.929], ["N", 0.5434, 0.5287, 0.8985], ["N", 0.5932, 0.9636, 0.6602], ["N", 0.9682, 0.5093, 0.5911], ["O", 0.6315, 0.6325, 0.3048], ["Ga", 0.1998, 0.0843, 0.796], ["B", 0.3319, 0.2978, 0.9085], ["Ga", 0.3694, 0.9012, 0.4204], ["Ga", 0.4665, 0.4263, 0.5016], ["O", 0.147, 0.469, 0.9716], ["O", 0.778, 0.1106, 0.7515], ["Ga", 0.6727, 0.4457, 0.8914], ["Ga", 0.3363, 0.5165, 0.2628], ["B", 0.1519, 0.3551, 0.9865], ["N", 0.6629, 0.2829, 0.8031], ["O", 0.048, 0.1216, 0.4329], ["O", 0.3138, 0.2125, 0.5625], ["N", 0.5763, 0.5511, 0.4941], ["O", 0.2812, 0.2327, 0.8082], ["O", 0.1882, 0.5166, 0.2177], ["O", 0.6423, 0.1157, 0.525], ["B", 0.9181, 0.2465, 0.6176], ["Ga", 0.5163, 0.6918, 0.5726], ["O", 0.8462, 0.5572, 0.2619], ["O", 0.5774, 0.2994, 0.5032], ["O", 0.2492, 0.9545, 0.8893], ["O", 0.3894, 0.9276, 0.0664], ["Ga", 0.774, 0.7705, 0.5237], ["N", 0.2097, 0.7582, 0.2207], ["Ga", 0.5357, 0.7526, 0.3002], ["N", 0.2214, 0.8755, 0.4481], ["Ga", 0.4503, 0.518, 0.7672], ["B", 0.1731, 0.8699, 0.9277], ["Ga", 0.6182, 0.0105, 0.1169], ["O", 0.0747, 0.1878, 0.2421], ["Ga", 0.7285, 0.9206, 0.327], ["Ga", 0.8642, 0.4603, 0.6975], ["N", 0.8526, 0.1733, 0.1123], ["O", 0.7016, 0.9296, 0.4851], ["B", 0.9992, 0.4194, 0.5192], ["O", 0.8507, 0.6588, 0.9647], ["O", 0.4981, 0.0351, 0.8373], ["N", 0.0457, 0.0977, 0.8299], ["O", 0.8149, 0.8018, 0.3696], ["O", 0.4136, 0.7681, 0.9006], ["N", 0.0328, 0.6196, 0.0489], ["O", 0.9023, 0.0972, 0.3031], ["N", 0.8811, 0.2954, 0.7298], ["Ga", 0.3079, 0.3213, 0.6766], ["O", 0.7964, 0.4619, 0.994], ["B", 0.3284, 0.7216, 0.9605], ["B", 0.6402, 0.0029, 0.5524], ["B", 0.9291, 0.6889, 0.046], ["Ga", 0.8036, 0.461, 0.151], ["O", 0.7706, 0.6131, 0.5194], ["N", 0.015, 0.6657, 0.3582], ["O", 0.9888, 0.9522, 0.5185], ["O", 0.9182, 0.7736, 0.5891], ["O", 0.552, 0.449, 0.3225], ["B", 0.5937, 0.5491, 0.37], ["Ga", 0.4094, 0.923, 0.9148], ["O", 0.1692, 0.6507, 0.5124], ["B", 0.6925, 0.5355, 0.5453], ["O", 0.4612, 0.1205, 0.6588], ["N", 0.4551, 0.3957, 0.6606], ["B", 0.9699, 0.8841, 0.6221], ["O", 0.2064, 0.4272, 0.6401], ["N", 0.2722, 0.0307, 0.6628], ["O", 0.685, 0.8525, 0.8153], ["B", 0.7801, 0.1767, 0.0148], ["Ga", 0.0255, 0.5092, 0.287], ["O", 0.822, 0.952, 0.9332], ["O", 0.4374, 0.2531, 0.9513], ["B", 0.8346, 0.1048, 0.2095], ["O", 0.0458, 0.2968, 0.9902], ["O", 0.3447, 0.4208, 0.8733], ["Ga", 0.2062, 0.5007, 0.5092], ["O", 0.6495, 0.4114, 0.148], ["O", 0.4216, 0.6422, 0.6776], ["O", 0.7134, 0.4443, 0.6161], ["Ga", 0.1522, 0.7523, 0.3736], ["O", 0.3861, 0.868, 0.255], ["Ga", 0.9891, 0.2562, 0.1342], ["Ga", 0.9809, 0.2345, 0.8575], ["O", 0.9593, 0.3104, 0.5317], ["Ga", 0.8887, 0.7079, 0.2695], ["O", 0.6655, 0.1464, 0.0156], ["B", 0.4163, 0.9545, 0.1712], ["O", 0.4489, 0.0312, 0.4117], ["O", 0.3394, 0.472, 0.4166], ["B", 0.3461, 0.1188, 0.6197], ["B", 0.5918, 0.1942, 0.4563], ["O", 0.6506, 0.7657, 0.6361], ["O", 0.741, 0.0342, 0.2187], ["O", 0.9028, 0.7663, 0.1284], ["Ga", 0.6006, 0.3287, 0.6619], ["O", 0.629, 0.9196, 0.9933], ["Ga", 0.1727, 0.6488, 0.113]]}, "structure_after_r2scan": {"lattice_angstrom": [[11.778, -0.195, 0.21], [-0.195, 11.994, 0.062], [0.21, 0.062, 11.49]], "sites_fractional": [["Ga", 0.5586, 0.1906, 0.9033], ["O", 0.9506, 0.4191, 0.1961], ["B", 0.516, 0.0381, 0.7153], ["O", 0.7918, 0.5249, 0.8096], ["O", 0.4722, 0.7834, 0.456], ["O", 0.2322, 0.7759, 0.9709], ["B", 0.7232, 0.9119, 0.9104], ["O", 0.0937, 0.4324, 0.4265], ["O", 0.3343, 0.6276, 0.0136], ["B", 0.6397, 0.8623, 0.7083], ["Ga", 0.9803, 0.9558, 0.8579], ["O", 0.2402, 0.2938, 0.9996], ["B", 0.7789, 0.2209, 0.791], ["Ga", 0.9888, 0.6376, 0.5257], ["Ga", 0.4274, 0.501, 0.9953], ["B", 0.8618, 0.54, 0.9116], ["B", 0.0548, 0.5298, 0.9568], ["O", 0.8253, 0.2147, 0.9149], ["N", 0.4796, 0.0456, 0.2052], ["Ga", 0.1631, 0.9331, 0.598], ["O", 0.9737, 0.5012, 0.8804], ["B", 0.55, 0.4357, 0.2013], ["B", 0.8433, 0.0572, 0.6739], ["B", 0.9887, 0.0689, 0.5112], ["B", 0.3154, 0.7684, 0.2364], ["O", 0.4423, 0.4622, 0.1589], ["O", 0.3904, 0.6812, 0.2469], ["B", 0.4869, 0.0799, 0.324], ["N", 0.9138, 0.1235, 0.593], ["O", 0.0416, 0.8864, 0.7094], ["O", 0.8513, 0.943, 0.6727], ["B", 0.0107, 0.1534, 0.3237], ["O", 0.6141, 0.8682, 0.2329], ["O", 0.5523, 0.1752, 0.3454], ["O", 0.0742, 0.8834, 0.9537], ["N", 0.551, 0.5281, 0.8933], ["N", 0.5882, 0.9615, 0.6558], ["N", 0.9737, 0.4965, 0.5907], ["O", 0.6074, 0.6422, 0.2887], ["Ga", 0.2084, 0.0898, 0.8051], ["B", 0.3343, 0.2971, 0.9133], ["Ga", 0.3602, 0.8964, 0.4383], ["Ga", 0.4811, 0.4284, 0.4929], ["O", 0.1518, 0.4677, 0.9632], ["O", 0.7683, 0.1083, 0.7486], ["Ga", 0.6739, 0.4411, 0.8955], ["Ga", 0.3371, 0.5277, 0.2669], ["B", 0.1505, 0.356, 0.9813], ["N", 0.6644, 0.2815, 0.8037], ["O", 0.0549, 0.1207, 0.4255], ["O", 0.3183, 0.2073, 0.5569], ["N", 0.5917, 0.5568, 0.4909], ["O", 0.2898, 0.2331, 0.8087], ["O", 0.1946, 0.5225, 0.2119], ["O", 0.6456, 0.1109, 0.5145], ["B", 0.9217, 0.2409, 0.6127], ["Ga", 0.5176, 0.6866, 0.5725], ["O", 0.7923, 0.5504, 0.2764], ["O", 0.5909, 0.2959, 0.499], ["O", 0.2623, 0.9645, 0.9019], ["O", 0.4014, 0.9087, 0.0729], ["Ga", 0.775, 0.7731, 0.5255], ["N", 0.2011, 0.7608, 0.2206], ["Ga", 0.5231, 0.7619, 0.3006], ["N", 0.2104, 0.8655, 0.4636], ["Ga", 0.4538, 0.5072, 0.7648], ["B", 0.1857, 0.8788, 0.9415], ["Ga", 0.6174, 0.0116, 0.1226], ["O", 0.0674, 0.2146, 0.2413], ["Ga", 0.7328, 0.9126, 0.3195], ["Ga", 0.8653, 0.4462, 0.697], ["N", 0.8403, 0.1951, 0.123], ["O", 0.7023, 0.9279, 0.4786], ["B", 0.0109, 0.4121, 0.5169], ["O", 0.8556, 0.6456, 0.9642], ["O", 0.5038, 0.0417, 0.8385], ["N", 0.0521, 0.0981, 0.8328], ["O", 0.8104, 0.7934, 0.3643], ["O", 0.4215, 0.7778, 0.8849], ["N", 0.0419, 0.6189, 0.036], ["O", 0.8977, 0.1134, 0.3102], ["N", 0.8816, 0.287, 0.726], ["Ga", 0.3143, 0.3155, 0.6687], ["O", 0.8007, 0.4511, 0.9948], ["B", 0.3378, 0.7278, 0.9503], ["B", 0.639, 1.0, 0.5441], ["B", 0.935, 0.6775, 0.0432], ["Ga", 0.7925, 0.4613, 0.1548], ["O", 0.7859, 0.6171, 0.5276], ["N", 0.0056, 0.6503, 0.3563], ["O", 0.0033, 0.9565, 0.5254], ["O", 0.9212, 0.7766, 0.5833], ["O", 0.5586, 0.4515, 0.3226], ["B", 0.6011, 0.5568, 0.3613], ["Ga", 0.4209, 0.9268, 0.9179], ["O", 0.1593, 0.6466, 0.513], ["B", 0.7037, 0.5381, 0.5449], ["O", 0.4602, 0.1161, 0.6555], ["N", 0.4622, 0.3901, 0.6542], ["B", 0.9528, 0.8887, 0.6258], ["O", 0.2129, 0.4204, 0.6464], ["N", 0.2673, 0.0293, 0.6631], ["O", 0.681, 0.8551, 0.8133], ["B", 0.7729, 0.1866, 0.0216], ["Ga", 0.0493, 0.5068, 0.2901], ["O", 0.8345, 0.9408, 0.921], ["O", 0.4339, 0.2505, 0.9595], ["B", 0.829, 0.1184, 0.2176], ["O", 0.0406, 0.3019, 0.9866], ["O", 0.3532, 0.4181, 0.8787], ["Ga", 0.2131, 0.5073, 0.5216], ["O", 0.638, 0.4052, 0.1372], ["O", 0.4171, 0.6262, 0.6746], ["O", 0.7186, 0.4444, 0.6126], ["Ga", 0.1419, 0.7487, 0.3776], ["O", 0.375, 0.8703, 0.2671], ["Ga", 0.9779, 0.279, 0.1373], ["Ga", 0.9805, 0.2271, 0.8571], ["O", 0.97, 0.3037, 0.5248], ["Ga", 0.8743, 0.6834, 0.2734], ["O", 0.6592, 0.1535, 0.0245], ["B", 0.4147, 0.9498, 0.1776], ["O", 0.4407, 0.026, 0.421], ["O", 0.3483, 0.485, 0.4219], ["B", 0.3464, 0.1146, 0.6154], ["B", 0.5935, 0.1917, 0.4532], ["O", 0.6466, 0.7676, 0.6341], ["O", 0.7449, 0.0351, 0.22], ["O", 0.9066, 0.7463, 0.132], ["Ga", 0.6058, 0.3264, 0.6592], ["O", 0.638, 0.9305, 0.9924], ["Ga", 0.1757, 0.6574, 0.1038]]}, "run_times": ["r²SCAN and HSE06 on the channel's crystal in our DFT code (8 atoms): 8 s on 16 vCPUs (Intel Xeon).", "melt, quench and vibrations of the glass with PET-MAD, 6 runs (132 atoms): 2,709 to 4,520 s each on 4 vCPUs (AMD EPYC).", "r²SCAN relaxation of the glass in our DFT code, 6 runs (132 atoms): 322 to 1,411 s each on 16 vCPUs (Intel Xeon).", "levels of the glass in our DFT code, once with HSE06 and twice with dielectric-dependent PBE0, 6 runs (132 atoms): 458 to 920 s each on 16 vCPUs (Intel Xeon).", "melt and quench of the insulator on the channel with PET-MAD, 10 runs (302 atoms): 1,261 to 3,010 s each on 16 vCPUs (AMD EPYC, Intel Xeon).", "r²SCAN relaxation of the stack in our DFT code, 10 runs (398 atoms): 265 to 809 s each on 16 vCPUs (Intel Xeon)."]}